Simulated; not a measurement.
{"formula": "RhPO4", "space_group": "Imma", "property": "vacancy", "of": {"defect": "P vacancy", "site": ["P", "8g", 0.25, 0.5758, 0.25], "charge": 0}, "method": {"name": "r²SCAN supercell, relaxed in a fixed cell", "program": "dft", "known_error": "In 25 pure metals the vacancy's energy was 0.3 eV from the measured one on average and up to 1.1 eV off, and five vacancies other than O's in compounds with a gap were 0.2 to 1.1 eV too low; no alloy or metallic compound was checked, and of magnetic compounds only two oxides, whose O vacancies were 0.3 and 0.9 eV too high."}, "notes": ["It is in a supercell of 108 atoms that repeats every 10.4 Å.", "In the compound the chemical potential of P is at most its element's, and wherever it is lower, the vacancy costs less by as much.", "Only the neutral defect was calculated, though in a crystal with a gap a charged one may cost less.", "An element's sites are numbered in the order in which the structure lists them.", "The remaining notes are on the crystal's structure and ground state.", "In our tests on compounds of Rh, Ir, Pd, Pt or Au with oxygen or a halogen, the gap in r²SCAN was typically 30 to 50% narrower than HSE06's, which may itself be too wide."], "caution": "Some of these results are doubtful; see the notes after them.", "values": {"formation_energy_with_its_atom_put_in_its_element_eV": 9.64, "the_same_with_no_atom_moved_eV": 12.06, "element_as": "black P (space group Cmce; measured enthalpies usually start from red P or else from white P, which lies higher)", "change_of_net_moment_muB": 3.0}, "structure": {"cell": {"a": 10.419, "b": 13.165, "c": 6.413}, "sites": [["Rh", "4a", 0, 0, 0], ["Rh", "8g", 0.25, 0.1314, 0.25], ["P", "4e", 0, 0.25, 0.0808], ["P", "8g", 0.25, 0.5758, 0.25], ["O", "8h", 0, 0.1535, 0.9522], ["O", "8i", 0.1223, 0.25, 0.2267], ["O", "16j", 0.1373, 0.0069, 0.2223], ["O", "16j", 0.2243, 0.1386, 0.5604]], "relaxed_in": "r²SCAN", "starting_structure": "a calculated one from the Materials Project"}, "ground_state": {"method": "r²SCAN", "program": "dft", "energy_above_hull_meV_per_atom": 0, "magnetic_order": "none"}, "notes_on_the_results": {"notes": ["Those differ slightly, which adds to the error of any difference between the runs, and can by itself fail a check.", "Of the sites that DFT relaxed, the cheapest is P2.", "Relaxing moves the nearest atoms: 4 O by 0.13 to 0.31 Å outwards.", "The crystal's gap in r²SCAN is 1.51 eV, and the vacancy leaves 1.0 electrons in it, about 0.4 eV above the valence band, and 7.0 empty states in it, about 1.0 eV above the valence band (from 0.7 to 1.2 eV in this cell).", "A learned potential (PET-OMat) gave DFT its first guesses. It also pushed the atoms around this vacancy to look for other minima, and the lowest that it reached in that way led DFT to a higher form. 15 further starting structures for DFT had a new bond or two between the vacancy's anions, or one anion moved into the empty site. Those gave no clearly lower form. Also relaxed: P2 from the undistorted crystal, 0.05 eV higher (its largest move is O's 0.40 Å and its highest filled level lies about 0.4 eV above the valence band); P2 from a pushed guess, 0.36 eV higher (its largest move is O's 1.50 Å and its shortest new contact is O–O at 1.26 Å); P2 from a starting structure with bonded anions, 0.77 eV higher (its largest move is O's 0.68 Å and its shortest new contact is O–O at 1.43 Å); P1 from its first guess, 0.95 eV higher; P1 from a starting structure with an anion in the empty site, 1.43 eV higher; P1 from a starting structure with bonded anions, 1.59 eV higher; P1 from a starting structure with bonded anions, 1.71 eV higher; P1 from a starting structure with bonded anions, 2.66 eV higher; P2 from a starting structure with bonded anions, 2.69 eV higher; P2 from a starting structure with an anion in the empty site, 2.90 eV higher; P1 from a starting structure with an anion in the empty site, 3.35 eV higher; P2 from a starting structure with bonded anions, 4.11 eV higher."]}, "run_times": {"this_property": ["The learned potential PET-OMat, relaxations of a supercell with a vacancy (107 atoms, 2 defect positions): 2.8 min on 16 vCPUs (AMD EPYC).", "r²SCAN relaxation in a fixed cell, 42 runs (9 k-points): from 38 s (108 atoms, 5 steps) to 4.4 min (107 atoms, spin-polarised, 13 steps) on 16 vCPUs (AMD EPYC), summing to 77 min.", "r²SCAN single point, 39 runs (107 atoms, spin-polarised): from 49 s to 2.2 min (both of those: 9 k-points) on 16 vCPUs, summing to 56 min.", "r²SCAN single point, 2 runs (36 atoms): 17 s (3×3×3 k-mesh) and 20 s (48 k-points) on 4 vCPUs (AMD EPYC).", "r²SCAN single point, 5 runs (107 atoms, 9 k-points, spin-polarised): 4.7 to 8.0 min each on 16 vCPUs (AMD EPYC), summing to 32 min.", "Together these used 45 vCPU-hours.", "Its runs, timed or not, include those on the perfect crystal, but not any shared ones behind its element's energy."]}}